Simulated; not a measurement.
{"formula": "Na3LaMn3O3(AsO4)3", "space_group": "P6_3/m", "property": "electric field gradients and quadrupole couplings", "method": {"name": "r²SCAN+U (U = 1.7 eV on Mn)", "program": "dft", "known_error": "In our tests on 74 crystals, none a known magnet or with a U, 83 quadrupole couplings lay typically 10% from the measured ones, but small ones can be far off, and in four salts with nearly degenerate d orbitals Fe's Mössbauer splittings were mostly 1.6 to 3 times too large."}, "notes": ["The gradients are for atoms at rest. Vzz is the tensor's principal value of largest size. A coupling is the size of eQVzz/h, for the isotope's tabulated quadrupole moment Q (Stone, IAEA, INDC(NDS)-0833, 2021). A site's number counts its element's sites in the structure's order.", "The gradients are those of the magnetic state, whose order, uneven filling of the orbitals or slight distortion can give a site a gradient or an asymmetry that the structure's symmetry forbids. Where it makes a site's atoms differ, the largest is given. An NQR line leaves out the hyperfine field of that order, which would split it.", "The remaining notes are on the crystal's structure and ground state.", "In our tests on oxides, the gap in r²SCAN with a U missed measured ones by 0.5 eV on average, and was about as often too wide as too narrow.", "r²SCAN+U can choose the wrong magnetic order, or give one to a crystal that really has none."], "caution": "Some of these results are doubtful; see the notes after them.", "structure": {"cell": {"a": 11.192, "c": 6.071}, "sites": [["Na", "6h", 0.0981, 0.2591, 0.25], ["La", "2c", "1/3", "2/3", 0.25], ["Mn", "6g", 0.5, 0, 0], ["As", "6h", 0.395, 0.2137, 0.25], ["O", "6h", 0.0846, 0.611, 0.25], ["O", "6h", 0.2257, 0.1506, 0.25], ["O", "6h", 0.4192, 0.0764, 0.25], ["O", "12i", 0.1678, 0.4767, 0.5215]], "relaxed_in": "r²SCAN+U (U = 1.7 eV on Mn)", "starting_structure": "a measured one from the Crystallography Open Database"}, "values": {"sites": {"Na": {"Vzz_1e21_V_per_m2": -1.46, "asymmetry": 0.87, "isotope": "23Na", "quadrupole_coupling_size_MHz": 3.68, "highest_NQR_line_MHz": 2.06}, "La": {"Vzz_1e21_V_per_m2": 13.0, "asymmetry": 0.0, "isotope": "139La", "quadrupole_coupling_size_MHz": 64.5, "highest_NQR_line_MHz": 13.8}, "Mn": {"Vzz_1e21_V_per_m2": -1.75, "asymmetry": 0.46, "isotope": "55Mn", "quadrupole_coupling_size_MHz": 13.9, "highest_NQR_line_MHz": 4.02}, "As": {"Vzz_1e21_V_per_m2": -7.17, "asymmetry": 0.21, "Vzz_axis": "at right angles to c (towards a neighbouring O)", "isotope": "75As", "quadrupole_coupling_size_MHz": 53.9, "highest_NQR_line_MHz": 27.1}, "O1": {"Vzz_1e21_V_per_m2": -5.59, "asymmetry": 0.74, "isotope": "17O", "quadrupole_coupling_size_MHz": 3.46, "highest_NQR_line_MHz": 0.956}, "O2": {"Vzz_1e21_V_per_m2": 13.3, "asymmetry": 0.16, "isotope": "17O", "quadrupole_coupling_size_MHz": 8.23, "highest_NQR_line_MHz": 2.46}, "O3": {"Vzz_1e21_V_per_m2": 12.0, "asymmetry": 0.33, "isotope": "17O", "quadrupole_coupling_size_MHz": 7.4, "highest_NQR_line_MHz": 2.17}, "O4": {"Vzz_1e21_V_per_m2": 11.6, "asymmetry": 0.35, "isotope": "17O", "quadrupole_coupling_size_MHz": 7.2, "highest_NQR_line_MHz": 2.11}}}, "ground_state": {"method": "r²SCAN+U", "program": "dft", "energy_above_hull_meV_per_atom": 0, "magnetic_order": "ferromagnetic"}, "notes_on_the_results": {"notes": ["By Löwdin's projections, As's p orbital along the axis of Vzz holds 0.67 electrons, and the two across it 0.68 each on average. These counts move charge from anions to cations, so they compare only between sites with like neighbours, and to about 0.03 electron. In our tests an imbalance of under 0.2 electron followed the gradient poorly.", "Where the asymmetry is near 1, Vzz's sign and axis say little.", "The remaining notes are on the crystal's structure and ground state.", "The electrons with a U may settle in several states, and this is the lowest that a search found in this cell."]}, "run_times": {"this_property": ["r²SCAN+U single point with electric field gradients (50 atoms, 96 k-points, spin-polarised): 88 s on 16 vCPUs (AMD EPYC).", "r²SCAN+U single point (50 atoms, 96 k-points, spin-polarised): 1.8 min on 16 vCPUs (AMD EPYC).", "Together these used 51 vCPU-minutes."]}}